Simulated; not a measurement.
{"formula": "WMoS4", "space_group": "P-3m1", "property": "point defect", "of": {"defect": "S vacancy", "site": ["S", "2d", "1/3", "2/3", 0.4377]}, "method": {"name": "HSE06 supercell at one k-point, with the atoms held where r²SCAN+rVV10 left them after a search in PBEsol, and corrected for its size", "program": "VASP 6.6.1, with our DFT code for the band gap and the permittivities, and pydefect 0.10.1 for the correction", "known_error": "Seven anion vacancies' levels were 0.5 eV from measured ones on average."}, "caution": "Some of these results are doubtful; see the notes after them.", "structure": {"cell": {"a": 3.172, "c": 24.925}, "sites": [["W", "2d", "1/3", "2/3", 0.1253], ["Mo", "2d", "1/3", "2/3", 0.6247], ["S", "2d", "1/3", "2/3", 0.3128], ["S", "2d", "1/3", "2/3", 0.4377], ["S", "2d", "1/3", "2/3", 0.8121], ["S", "2d", "1/3", "2/3", 0.9374]], "relaxed_in": "r²SCAN+rVV10", "starting_structure": "a calculated one from the Alexandria database"}, "values": {"stable_charges": null, "transition_levels": null}, "ground_state": {"method": "r²SCAN+rVV10", "program": "our DFT code", "energy_above_hull_meV_per_atom": 0, "magnetic_order": "none"}, "notes_on_the_results": {"notes": ["Charges from +2 to −2 were calculated, in a supercell of 108 atoms whose images lie 9.5 Å apart. There, at one mean-value k-point, away from Γ, VASP relaxed eleven defect structures with PBEsol, and then, with r²SCAN+rVV10, the best at each charge that the defect held. A relaxation stops, often at its first step in the second functional, once it is predicted to gain under 4 meV more in the first or 8 meV in the second, and that gain is counted. One that runs out of steps may have up to 50 meV left. The size correction (after Kumagai and Oba) uses a static permittivity of 5.6 to 14.0 by axis. Of three sites it is on the one that is lowest at a charge of +2, by 0.01 and 0.23 eV in PBEsol. Its other charges were started only there, and on another site its levels may differ. Of the four sites that S has, only three were calculated.", "VASP then ran HSE06 on three of the defect's structures and on the perfect cell, with the atoms held. Those are the states that were stable in r²SCAN or might become so, and the hybrid hasn't tested any other charge. The valence-band top is the perfect cell's highest level, moved by r²SCAN's step from its k-point to the true top, and the gap of 1.3 eV is HSE06's by our DFT code. These values leave out spin–orbit coupling, which narrows the ground state's gap by 0.02 eV.", "Its levels in HSE06 aren't settled, since not every run finished soundly.", "Counting from the valence-band top, the study from r²SCAN+rVV10's energies, in the same gap, has (0/−1) at 0.91 eV; (−1/−2) at 1.07 eV.", "These further numbers aren't settled. By HSE06's own states, at 0 and −1, (0/−1) lies 0.46 eV below the conduction-band bottom.", "The remaining notes are on the crystal's structure and ground state.", "The crystal's relaxation moved far from the starting structure.", "At its size, the gap in r²SCAN+rVV10 is typically 20 to 40% too narrow, by our tests, and can be under half the real one."]}, "run_times": {"this_property": ["Our DFT code, r²SCAN single point, 2 runs (12 atoms): 4 s (49 k-points) and 21 s (225 k-points) on 4 vCPUs.", "Our DFT code, r²SCAN single point with band energies (12 atoms, 144 k-points, bands at 122 k-points): 8 s on 16 vCPUs (AMD EPYC).", "Our DFT code, r²SCAN single point with band energies, 3 runs (12 atoms, 144 k-points): from 6 s (bands at 21 k-points) to 20 s (bands at 17 k-points) on 4 vCPUs, summing to 34 s.", "Our DFT code, HSE06 single point with band energies (12 atoms, 144 k-points, bands at 1 k-point): 1.9 min on 16 vCPUs (AMD EPYC).", "Our DFT code, HSE06 single point (12 atoms, 144 k-points): 61 s on 16 vCPUs (AMD EPYC).", "Our DFT code, r²SCAN DFPT Γ-point phonons, permittivity and Born charges with their ground state (12 atoms, 144 k-points, further k-points of its own for the field's response): 44 s on 16 vCPUs (AMD EPYC).", "pydefect, finite-size charge corrections, 12 runs: 2 to 4 s each on 4 vCPUs, summing to 37 s.", "Its runs, timed or not, include those on the perfect crystal, and the semilocal search for the defect's structures."]}}